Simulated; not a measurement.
{"formula": "BaMnMoO6", "space_group": "P312", "property": "relaxed structure and formation energy", "method": {"name": "r²SCAN+U (U = 1.7 eV on Mn and 2.7 eV on Mo)", "program": "dft", "known_error": "On oxides and halides with a U in our tests, it missed measured formation enthalpies by 0.03 eV per atom and volumes by 1% on average. Its competing phases and elements may have used any of our builds. Put on one zero, their energies agreed within 0.13 meV per atom in nine of ten, but about one magnetic run in fifty ended in another state."}, "notes": ["A learned potential took the relaxation's first steps, and DFT finished it. No distortion of lower symmetry was looked for, except any that an order of spins or orbitals brings, so the crystal may be unstable against one.", "The hull is built from a list of measured and predicted phases of these elements, in the same method. Most of those were relaxed by a learned potential and then loosely by DFT, which in a few left the potential's cell as it was.", "The energies of the metals with a U, and of O₂, F₂ and Cl₂, each have a shift that is fitted to measured formation enthalpies.", "The formation energy is relative to bcc Ba, Mn's fitted energy, Mo's fitted energy and O₂'s fitted energy.", "Our list of phases has no other structure of this formula, so none was compared.", "In our tests on oxides, the gap in r²SCAN with a U missed measured ones by 0.5 eV on average, and was about as often too wide as too narrow.", "r²SCAN+U can choose the wrong magnetic order, or give one to a crystal that really has none."], "caution": "Some of these results are doubtful; see the notes after them.", "values": {"formation_energy_eV_per_atom": -2.31, "energy_above_hull_meV_per_atom": 80, "band_gap_eV": 2.32, "gap_is_direct": false, "least_direct_gap_eV": 2.35, "density_g_per_cm3": 4.93, "volume_Å3_per_atom": 14.38, "magnetic_order": "ferromagnetic", "kind_of_order_is_decided_in_this_method": false, "net_moment_μB_per_formula_unit": 3.0, "dimensions_of_bonding": 3, "is_polar": false, "nearest_neighbours_Å": {"Mn–O": 1.9, "Mo–O": 1.91, "Ba–O": 2.69}, "neighbours": {"Ba": "6 O at 2.69 Å [BaO₆ octahedron, angles 81 to 99°; 6 more O at 3.57 Å]", "Mn": "6 O at 1.90 Å [MnO₆ octahedron, angles 79 to 102°]", "Mo": "6 O at 1.91 Å [MoO₆ octahedron, angles 78 to 102°]", "O": "1 Mn at 1.90 Å, 1 Mo at 1.91 Å (Mn–O–Mo 102°) and 1 Ba at 2.69 Å"}, "shortest_distances_of_other_pairs_Å": {"Mn–Mo": 2.95}, "lowest_mixture_of_other_formulas": [{"formula": "BaMoO4", "space_group": "I4_1/a", "share_of_atoms": 0.667, "formation_energy_eV_per_atom": -2.666, "structure_is_from": "the Materials Project"}, {"formula": "MnO2", "space_group": "P4_2/mnm", "share_of_atoms": 0.333, "formation_energy_eV_per_atom": -1.836, "structure_is_from": "the Materials Project"}], "energy_above_that_mixture_meV_per_atom": 80}, "structure": {"cell": {"a": 5.116, "c": 5.709}, "sites": [["Ba", "1a", 0, 0, 0], ["Mn", "1d", "1/3", "2/3", 0.5], ["Mo", "1f", "2/3", "1/3", 0.5], ["O", "6l", 0.002, 0.3957, 0.311]], "relaxed_in": "r²SCAN+U (U = 1.7 eV on Mn and 2.7 eV on Mo)", "before_relaxation": {"source": "a calculated one from the Alexandria database", "space_group": "P312", "cell": {"a": 5.207, "c": 5.776}, "sites": [["Ba", "1a", 0, 0, 0], ["Mn", "1d", "1/3", "2/3", 0.5], ["Mo", "1f", "2/3", "1/3", 0.5], ["O", "6l", 0.0013, 0.3936, 0.3101]]}}, "notes_on_the_results": {"notes": ["The lowest orders that were compared lie within 1 meV per magnetic atom of each other, so in this method the crystal would order only below about 10 K, if at all, unless other pairs of spins couple more strongly.", "Through its 6 O, Ba shares corners with 6 Mn and 6 Mo. Through its 6 O, Mn shares edges with 3 Mo, and corners with 6 Ba. Through its 6 O, Mo shares edges with 3 Mn, and corners with 6 Ba.", "The magnetic order is undecided, since the lowest states are too close to rank with confidence.", "The gap depends on the order: in r²SCAN+U and on the same k-points, another state, with opposed spins and no net moment, has a gap that is 0.08 eV wider.", "Occupations of the d shells' natural orbitals, out of 1 for each spin, with U = 1.7 eV on Mn and 2.7 eV on Mo: Mn, majority 0.99 × 3, 0.49 × 2 and minority 0.32 × 2, 0.13 × 2, 0.11; Mo, majority 0.42 × 2, 0.40 × 2, 0.34 and minority 0.42 × 2, 0.36 × 2, 0.32.", "The band gap is indirect, from a point near k = (0.66, −0.33, 0.01) to a point near k = (0.33, 0.33, 0.41). Both edges of the gap belong to the majority spin. The least direct gap within one spin lies at a point near k = (0.33, 0.33, 0.03). Here k is in the reciprocal axes of the conventional cell."]}, "run_times": {"relaxation_and_ground_state": ["The learned potential PET-OMat, first guess at the structure, which DFT may not use (9 atoms): 9 s on 4 vCPUs (AMD EPYC).", "r²SCAN+U single point, 9 runs (spin-polarised): from 9 s (9 atoms, 81 k-points, light settings) to 30 s (9 atoms, 8×8×8 k-mesh) on 4 vCPUs (AMD EPYC), summing to 2.7 min.", "r²SCAN+U single point (18 atoms, 256 k-points, spin-polarised): 14 s on 16 vCPUs (AMD EPYC).", "r²SCAN+U relaxation (9 atoms, 81 k-points, spin-polarised, 6 steps): 16 s on 4 vCPUs (AMD EPYC).", "r²SCAN+U single point (9 atoms, 81 k-points, light settings): 8 s on 4 vCPUs (AMD EPYC).", "r²SCAN+U single point with band energies, 3 runs (9 atoms, 8×8×8 k-mesh, spin-polarised): from 14 s (bands at 65 k-points) to 16 s (bands at 63 k-points) on 16 vCPUs (AMD EPYC), summing to 44 s.", "Together these used 28 vCPU-minutes."]}}